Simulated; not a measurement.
{"formula": "Sr2AlRuO6", "space_group": "R-3m", "property": "altermagnetism and spin splitting", "method": {"name": "r²SCAN", "program": "dft", "known_error": "Its classing of a given order agreed with a second analysis for all 137 antiferromagnets in our tests, so it is as sure as the calculated order and structure."}, "notes": ["These values belong to the calculated collinear order, which may well not be the real one, and another order would have others.", "The remaining notes are on the crystal's structure and ground state.", "r²SCAN can choose the wrong magnetic order, or give one to a crystal that really has none."], "caution": "The crystal's structure or ground state is in some doubt; see the notes after the results.", "structure": {"cell": {"a": 5.51, "c": 27.475}, "sites": [["Sr", "6c", 0, 0, 0.1303], ["Sr", "6c", 0, 0, 0.2835], ["Al", "3a", 0, 0, 0], ["Al", "3b", 0, 0, 0.5], ["Ru", "6c", 0, 0, 0.4085], ["O", "18h", 0.1552, 0.8448, 0.4568], ["O", "18h", 0.1627, 0.8373, 0.039]], "relaxed_in": "r²SCAN", "starting_structure": "a calculated one from the Alexandria database"}, "values": {"is_altermagnet": false, "largest_spin_moment_within_a_sphere_μB": 1.44}, "ground_state": {"method": "r²SCAN", "program": "dft", "energy_above_hull_meV_per_atom": 55, "magnetic_order": "antiferromagnetic"}, "notes_on_the_results": {"notes": ["In the calculated order, spins are opposed in all of the Ru–Ru pairs at 5.03 Å and in all at 5.21 Å. The real crystal's pattern can be another.", "It isn't an altermagnet, since an inversion takes one spin's atoms to the other's, which makes the two spins' bands the same at every k-point. None of the orders that were searched is one.", "The remaining notes are on the crystal's structure and ground state.", "The crystal lies 55 meV per atom above another structure of this formula, one from Alexandria in space group Fm-3m.", "Without a U, the gap in r²SCAN of a compound with moments on an open d shell can be several times too narrow.", "The ground state leaves out spin–orbit coupling, which is strong on Ru, and can change or remove the moments, and with them the order and any gap."]}}